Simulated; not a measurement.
{"what": "The least recoil energy that knocks F off a surface, as in sputtering and in the ion step of plasma atomic layer etching", "surface": "fluorinated anatase TiO₂(001), with 4.7 terminal F per nm²", "kick": "It's given to the F atom, along the outward normal.", "series": "Other records change the material, its ending, the modifier, its coverage, the kicked atoms or the angle.", "method": "Born–Oppenheimer molecular dynamics in plane-wave PAW DFT, with r²SCAN in VASP, a cutoff of 400 eV and no dipole correction. It has Γ alone, Gaussian smearing of 0.08 eV, whose free energy it follows, and the PAW files F, O and Ti_pv.", "search": "The kicked atoms are given one common velocity, and the rest start still, at 0 K. Velocity Verlet moves them on VASP's forces, with no thermostat and a time step that keeps each move under about 0.1 Å. As bonds stretch, the electrons are solved again from spin-polarised starts, and a lower state is taken. A trial near the threshold then goes back to about where that state became the lower. The energy that it still gains is added to the outward motion of the kicked atoms and their ligands. A trial ends once the leading atom has turned back, or has come clear, with whatever it carries, by 2.5 Å more than the covalent radii's sum and at least 4 Å, or by 0.8 Å less once it's over the whole slab and pulled by under 0.2 eV/Å. One that does neither in 1.6 ps or 700 steps, or that nears the slab's next image, counts as not leaving. One that is clear counts as leaving if it has energy to spare. That is its kinetic energy along the normal, less the binding that remains and the numerical drift of the total energy, of which a hot molecule, or one with atoms that weren't kicked, is charged only its rise's share. The binding comes from the slab and the fragment calculated apart, each neutral and as it stands. Kicks are tried until one that takes it off and one that doesn't lie within 6%. That assumes that a stronger kick never does less, which can fail where the atom runs into others or can take them with it. Where that seemed likely, a weaker kick was tried too.", "limits": "This is one site and one direction, and counts only the first flight. What leaves is taken to be neutral, and the electrons stay in their lowest state that was found. Their total spin is free to change, which a real flight may be too quick for, and would then cost more. There are no vibrations, which would spread the threshold, and no spin–orbit coupling, which would lower it for a heavy open-shell atom. It isn't the ion energy at which sputtering begins, since an ion passes on only part of its energy, and that has to be turned outwards.", "check_against_measurements": "Three thresholds in r²SCAN were checked against electron-beam damage. A threshold's largest part is the energy to free an atom, which was checked by 24 elements' cohesive energies, without zero-point or spin–orbit terms. In r²SCAN those are a mean of 0.36 eV (6%) off, and the differences between elements 0.51 eV (25%), of which 94% have the right sign. The three thresholds meet the marks that were set beforehand, and those differences miss theirs, of 20%. Neither check has a surface of this sort, so it's unchecked.", "slab": "Ti₃₆F₁₂O₆₆, over 128 Å². The slab was cut from the bulk crystal, with 4 trilayers, of which the lowest 2 are held. In every third row of its Ti–O–Ti bridges each O was exchanged for two F, at places that were sought with the learned potential PET-MAD and ranked in r²SCAN+rVV10. Its back has the same ending, which is held too. The spacing of the opened rows is this cell's, and the slab leaves out the real clean face's reconstruction. Its lattice is r²SCAN+rVV10's, from our DFT code. Its free atoms were relaxed in r²SCAN in VASP, to a largest force of 0.04 eV/Å.", "threshold_in_r²SCAN": {"eV": 6.98, "between_eV": [6.813, 7.188], "found": "where the spare energy vanishes, by interpolation", "the_F_leaves_just_above_it_as": "F", "ratio_to_the_frozen_removal_energy": 1.21}, "the_kicked_atoms": {"about": "In r²SCAN, before the kick. Bonds are judged by distance, up to 1.25 times the covalent radii's sum, but none is counted between a compound's cations, and only one for an H on a non-metal. Bader's charges scatter by about 0.1 e between like atoms.", "kicked_mass_Da": 19.0, "depth_of_the_F_under_the_highest_atom_Å": 0.0, "bonds_to_the_rest_Å": {"F–Ti": [1.76]}, "Bader_charges_e": {"the_kicked_F": -0.57, "mean_of_the_atoms_that_hold_it": {"Ti": 2.27}}, "the_slab's_gap_on_these_k_points_eV": 2.87}, "frozen_removal_energy": {"about": "The energy to take the kicked atoms far away with every atom frozen, theirs and the slab's, as single points on the r²SCAN structure. The slab and the free atoms are each neutral, and each the lowest that a few starting spins led to. The other methods start from r²SCAN's electronic states, and only rVV10 has long-range dispersion. Nothing relaxes, so it's more than a desorption energy.", "eV": {"r²SCAN": 5.79, "r²SCAN+rVV10": 5.86, "PBEsol": 6.11, "RPBE": 5.51, "HSE06": 5.35}, "the_methods": "agree that it costs energy", "spread_eV": 0.76, "spread_%_of_r²SCAN's": 13.1, "moments_in_r²SCAN_μB": {"free F": 1, "the slab that is left": 0.84}}, "trials_in_r²SCAN": [{"kick_eV": 6.813, "outcome": "F comes clear, but would fall back", "after_fs": 82, "steps_calculated": 42, "highest_rise_Å": 3.23, "kinetic_energy_along_the_normal_eV": 0.44, "binding_that_remains_eV": 0.56, "spare_eV": -0.2, "gained_by_changes_of_spin_state_eV": 0.03, "drift_of_the_total_energy_%_of_the_kick": 1.2}, {"kick_eV": 7.188, "outcome": "F leaves", "after_fs": 65, "steps_calculated": 39, "highest_rise_Å": 3.13, "kinetic_energy_along_the_normal_eV": 0.93, "binding_that_remains_eV": 0.62, "spare_eV": 0.24, "gained_by_changes_of_spin_state_eV": 0.02, "drift_of_the_total_energy_%_of_the_kick": 1.1}, {"kick_eV": 8.413, "outcome": "F leaves", "after_fs": 52, "steps_calculated": 39, "highest_rise_Å": 3.23, "kinetic_energy_along_the_normal_eV": 2.34, "binding_that_remains_eV": 0.54, "spare_eV": 1.73, "gained_by_changes_of_spin_state_eV": 0.02, "drift_of_the_total_energy_%_of_the_kick": 0.8}], "the_slowest_flight_that_left": {"about": "In r²SCAN, after the kick of 7.188 eV. The rise, the kinetic energy and the pull are along the normal, for the centre of mass of the kicked atoms with any ligands that hung on them, less any that have broken away. Their moment is that within the PAW spheres, which hold only part of it.", "columns": ["fs", "rise_Å", "kinetic_energy_eV", "the_cell's_potential_energy_eV", "pull_back_eV_per_Å", "moment_μB"], "rows": [[6.54, 0.54, 5.73, 1.42, 3.76, 0.0], [14.17, 1.06, 3.85, 3.05, 3.19, 0.0], [23.44, 1.58, 2.46, 4.24, 2.2, 0.0], [32.68, 2.0, 1.73, 4.91, 1.36, 0.3], [47.93, 2.58, 1.16, 5.49, 0.66, 0.46], [62.62, 3.05, 0.96, 5.58, 0.37, 0.54]], "hardest_pull_eV_per_Å": 3.8, "at_a_rise_of_Å": 0.62, "as_F_comes_clear": {"angle_from_the_normal_deg": 28, "kinetic_energy_of_its_sideways_motion_eV": 0.27, "kinetic_energy_of_the_slab_eV": 0.48, "largest_move_of_an_atom_of_the_slab_Å": 0.39}}, "least_energy_of_a_particle_that_could_give_the_kick": {"about": "By the kinematics of one elastic head-on collision, from the r²SCAN threshold. They hold only for one direct hit from behind the atom, as by an electron that has crossed a thin foil, and aren't thresholds for a plasma's ions.", "an_ion_eV": {"He": 12.1, "Ne": 6.99, "Ar": 7.99, "Kr": 11.6, "Xe": 15.8}, "an_electron_keV": 57.3}, "tests_of_the_method": {"The frozen removal energy in r²SCAN on a shifted 2×2 mesh": {"eV": 5.83, "difference_eV": 0.04, "difference_%": 0.7}}, "structure": {"about": "In Å, with atoms counted from 0.", "cell": [[11.325, 0.0, 0.0], [0.0, 11.325, 0.0], [0.0, 0.0, 24.1]], "symbols": ["F", "F", "F", "F", "F", "F", "O", "O", "O", "O", "O", "O", "Ti", "Ti", "Ti", "Ti", "Ti", "Ti", "Ti", "Ti", "Ti", "O", "O", "O", "O", "O", "O", "O", "O", "O", "O", "O", "O", "O", "O", "O", "O", "O", "O", "Ti", "Ti", "Ti", "Ti", "Ti", "Ti", "Ti", "Ti", "Ti", "O", "O", "O", "O", "O", "O", "O", "O", "O", "O", "O", "O", "O", "O", "O", "O", "O", "O", "Ti", "Ti", "Ti", "Ti", "Ti", "Ti", "Ti", "Ti", "Ti", "O", "O", "O", "O", "O", "O", "O", "O", "O", "O", "O", "O", "O", "O", "O", "O", "O", "O", "Ti", "Ti", "Ti", "Ti", "Ti", "Ti", "Ti", "Ti", "Ti", "O", "O", "O", "O", "O", "O", "F", "F", "F", "F", "F", "F"], "positions": [[7.544, 4.325, 2.0], [11.319, 6.907, 2.008], [3.768, 4.335, 2.008], [3.769, 6.906, 2.009], [11.319, 4.337, 2.009], [7.546, 6.896, 2.016], [7.543, 9.63, 2.818], [11.322, 9.633, 2.818], [3.769, 9.632, 2.819], [11.318, 1.609, 2.819], [3.77, 1.609, 2.82], [7.545, 1.607, 2.821], [7.544, 3.295, 3.405], [11.32, 7.946, 3.406], [3.77, 7.946, 3.407], [3.77, 3.296, 3.407], [11.319, 3.296, 3.407], [7.545, 7.944, 3.408], [11.319, 11.283, 3.589], [7.544, 11.28, 3.59], [3.769, 11.283, 3.59], [9.432, 3.503, 3.857], [5.658, 3.503, 3.857], [1.882, 3.5, 3.858], [1.882, 7.74, 3.858], [5.657, 7.74, 3.858], [9.433, 7.743, 3.859], [9.432, 11.28, 3.949], [1.882, 11.284, 3.949], [5.657, 11.283, 3.949], [7.545, 3.715, 5.383], [11.32, 3.714, 5.383], [3.77, 3.715, 5.383], [11.32, 7.528, 5.384], [7.545, 7.529, 5.384], [3.77, 7.529, 5.384], [11.32, 11.285, 5.504], [7.545, 11.282, 5.504], [3.769, 11.283, 5.504], [9.433, 3.74, 5.813], [1.884, 3.74, 5.813], [5.659, 3.74, 5.813], [9.433, 7.505, 5.814], [1.882, 7.504, 5.814], [5.657, 7.505, 5.814], [9.432, 11.286, 5.899], [5.657, 11.286, 5.899], [1.882, 11.285, 5.899], [1.882, 5.622, 6.229], [9.433, 5.622, 6.229], [5.658, 5.622, 6.229], [5.657, 1.847, 6.27], [9.431, 1.847, 6.27], [1.882, 1.847, 6.27], [1.881, 9.396, 6.271], [5.657, 9.396, 6.272], [9.433, 9.396, 6.272], [9.442, 11.284, 7.876], [1.868, 11.284, 7.876], [5.66, 11.284, 7.874], [5.66, 3.742, 7.821], [1.869, 3.743, 7.823], [9.443, 3.743, 7.823], [1.869, 7.508, 7.863], [5.66, 7.508, 7.861], [9.442, 7.508, 7.863], [1.879, 1.867, 8.216], [5.658, 1.867, 8.214], [9.434, 1.867, 8.216], [1.88, 9.381, 8.319], [5.658, 9.381, 8.314], [9.432, 9.381, 8.32], [1.881, 5.633, 8.278], [9.431, 5.634, 8.28], [5.658, 5.632, 8.275], [3.767, 1.854, 8.613], [11.319, 1.854, 8.623], [7.548, 1.855, 8.615], [3.767, 9.421, 8.746], [11.318, 9.42, 8.763], [7.548, 9.42, 8.75], [3.767, 5.597, 8.704], [7.547, 5.598, 8.708], [11.319, 5.598, 8.718], [1.883, 1.866, 10.184], [5.657, 1.867, 10.176], [9.431, 1.867, 10.186], [9.428, 9.58, 10.308], [1.886, 9.58, 10.304], [5.657, 5.43, 10.235], [5.657, 9.587, 10.285], [1.886, 5.437, 10.25], [9.428, 5.438, 10.253], [3.771, 1.86, 10.539], [11.32, 1.86, 10.547], [7.543, 1.861, 10.54], [11.319, 9.822, 10.758], [7.54, 5.215, 10.701], [3.773, 5.215, 10.696], [3.773, 9.822, 10.751], [7.54, 9.823, 10.755], [11.32, 5.217, 10.702], [11.322, 3.528, 11.304], [3.781, 3.526, 11.298], [7.53, 3.526, 11.302], [3.782, 0.201, 11.308], [7.529, 0.201, 11.31], [11.322, 0.201, 11.318], [11.325, 8.833, 12.208], [7.499, 6.272, 12.103], [3.817, 8.837, 12.202], [3.816, 6.273, 12.095], [7.498, 8.84, 12.21], [11.324, 6.278, 12.101]], "held_atoms": [0, 1, 2, 3, 4, 5, 6, 7, 8, 9, 10, 11, 12, 13, 14, 15, 16, 17, 18, 19, 20, 21, 22, 23, 24, 25, 26, 27, 28, 29, 30, 31, 32, 33, 34, 35, 36, 37, 38, 39, 40, 41, 42, 43, 44, 45, 46, 47, 48, 49, 50, 51, 52, 53, 54, 55, 56], "kicked_atoms": [108], "direction_of_the_kick": [0, 0, 1], "moves_of_over_0.2_Å_by_the_end_of_the_trial_at_7.188_eV": {"O 79": [0.0, 0.04, 0.29], "O 87": [0.07, -0.21, 0.31], "O 88": [-0.07, -0.22, 0.31], "Ti 96": [0.0, -0.17, 0.28], "F 108": [0.0, 0.85, 3.13], "F 113": [0.0, 0.22, -0.14]}}, "run_times": ["r²SCAN relaxation in VASP (114 atoms): 916 s on 32 vCPUs (AMD EPYC).", "single point in VASP (r²SCAN), 7 runs (113 to 114 atoms): 135 to 691 s each on 32 vCPUs (AMD EPYC, Intel Xeon).", "single points of a free atom or molecule in VASP, in several spin states (r²SCAN) (1 atoms): 45 s on 16 vCPUs (AMD EPYC).", "a leg of a r²SCAN trajectory in VASP, 9 runs (114 atoms): 2,136 to 5,597 s each on 32 vCPUs (AMD EPYC, Intel Xeon).", "single points in VASP (r²SCAN, r²SCAN+rVV10, PBEsol, RPBE), 2 runs (113 to 114 atoms): 155 to 654 s each on 32 vCPUs (AMD EPYC).", "single points of a free atom or molecule in VASP, in several spin states (r²SCAN, r²SCAN+rVV10, PBEsol, RPBE) (1 atoms): 59 s on 16 vCPUs (AMD EPYC).", "r²SCAN single point in VASP, with Bader's charges by critic2 (114 atoms): 170 s on 32 vCPUs (AMD EPYC).", "single points in VASP (r²SCAN, HSE06), 2 runs (113 to 114 atoms): 933 to 4,219 s each on 32 vCPUs (AMD EPYC, Intel Xeon).", "single points of a free atom or molecule in VASP, in several spin states (r²SCAN, HSE06) (1 atoms): 47 s on 16 vCPUs (AMD EPYC)."]}